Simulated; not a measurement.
{"formula": "Zr2Ni3Pt3", "space_group": "Pmmm", "property": "Bader charges", "method": {"name": "r²SCAN, with Bader's analysis of the density", "program": "our DFT code", "known_error": "In our tests on over 100 crystals, our DFT code's and VASP's mean charges of an element differed by 0.01 e in the median, and by about 0.3 e at most, in perchlorates, where our DFT code's match a calculation with all the electrons."}, "notes": ["Sites are numbered by element in the order of the structure's list, and are given only where an element's atoms differ by 0.05 e or more.", "A Bader charge is not an oxidation state: in a salt it's usually smaller, and in an alloy it also counts how the atoms share the space.", "Our own script averages the atoms' charges, and gives any maximum of the density on a bond between two like atoms of a non-metal or metalloid to those atoms.", "Electrons between the atoms, as in an electride, count as an atom's unless the density has a maximum there.", "The values leave out spin–orbit coupling."], "structure": {"cell": {"a": 3.862, "b": 3.923, "c": 7.75}, "sites": [["Zr", "2q", 0, 0, 0.244], ["Ni", "1b", 0.5, 0, 0], ["Ni", "2t", 0.5, 0.5, 0.246], ["Pt", "1d", 0.5, 0, 0.5], ["Pt", "1e", 0, 0.5, 0], ["Pt", "1g", 0, 0.5, 0.5]], "relaxed_in": "r²SCAN", "starting_structure": "a calculated one from the Alexandria database"}, "values": {"mean_charges_e": {"Zr": 1.81, "Ni": -0.21, "Pt": -1.0}, "charges_of_unlike_sites_e": {"Ni1": -0.3, "Ni2": -0.16, "Pt1": -0.9, "Pt2": -1.23, "Pt3": -0.87}, "mean_basin_volumes_Å3": {"Zr": 11.7, "Ni": 12.5, "Pt": 18.8}}, "ground_state": {"method": "r²SCAN", "program": "our DFT code", "energy_above_hull_meV_per_atom": 35, "magnetic_order": "none"}, "run_times": {"this_property": ["Our DFT code, r²SCAN single point with Bader charges (8 atoms, 800 k-points): 42 s on 4 vCPUs (AMD EPYC)."]}}